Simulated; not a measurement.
{"formula": "TlBi3O4Cl2", "space_group": "Amm2", "property": "electric field gradients and quadrupole couplings", "method": {"name": "r²SCAN+rVV10", "program": "dft", "known_error": "In our tests on 74 crystals, 83 quadrupole couplings of various elements lay typically 10% from the measured ones, and within 25% four times in five, though small ones can be far off."}, "notes": ["The gradients are for atoms at rest. Vzz is the tensor's principal value of largest size. A coupling is the size of eQVzz/h, for the isotope's tabulated quadrupole moment Q (Stone, IAEA, INDC(NDS)-0833, 2021, and for Bi arXiv:2503.19488). A site's number counts its element's sites in the structure's order. The gradients are calculated with harder PAW data than usual, which can change the gradients at elements other than Bi by about a tenth.", "Spin–orbit coupling is left out, which can move the gradients at and beside Tl and Bi. In our tests it moved some heavy elements' by next to nothing, and Bi's in Bi₂Se₃ by over half.", "The remaining notes are on the crystal's structure and ground state.", "The gap in r²SCAN+rVV10 is typically 20 to 30% too narrow, by our tests.", "With spin–orbit coupling a gap in r²SCAN+rVV10 is usually too narrow, so it needn't be nearer the real one than the gap without."], "caution": "Some of these results are doubtful; see the notes after them.", "structure": {"cell": {"a": 5.56, "b": 5.54, "c": 12.682}, "sites": [["Tl", "2a", 0, 0, 0], ["Bi", "2a", 0, 0, 0.2784], ["Bi", "2b", 0.5, 0, 0.4565], ["Bi", "2b", 0.5, 0, 0.7791], ["O", "8f", 0.2607, 0.24, 0.3673], ["Cl", "2a", 0, 0, 0.6511], ["Cl", "2b", 0.5, 0, 0.1385]], "relaxed_in": "r²SCAN+rVV10", "starting_structure": "a calculated one, made by putting other elements into a structure from the Materials Project or the Crystallography Open Database and relaxing it with the learned potential PET-OMat"}, "values": {"sites": {"Tl": {"Vzz_1e21_V_per_m2": -10.1, "asymmetry": 0.27}, "Bi1": {"Vzz_1e21_V_per_m2": -20.5, "asymmetry": 0.54, "Vzz_axis": "along c", "isotope": "209Bi", "quadrupole_coupling_size_MHz": 209, "highest_NQR_line_MHz": 34.0}, "Bi2": {"Vzz_1e21_V_per_m2": -47.4, "asymmetry": 0.0, "Vzz_axis": "along c", "isotope": "209Bi", "quadrupole_coupling_size_MHz": 484, "highest_NQR_line_MHz": 80.6}, "Bi3": {"Vzz_1e21_V_per_m2": -23.2, "asymmetry": 0.48, "Vzz_axis": "along c", "isotope": "209Bi", "quadrupole_coupling_size_MHz": 236, "highest_NQR_line_MHz": 38.7}, "O": {"Vzz_1e21_V_per_m2": -6.05, "asymmetry": 0.07, "isotope": "17O", "quadrupole_coupling_size_MHz": 3.75, "highest_NQR_line_MHz": 1.12}, "Cl1": {"Vzz_1e21_V_per_m2": 0.74, "asymmetry": 0.31, "isotope": "35Cl", "quadrupole_coupling_size_MHz": 1.47, "highest_NQR_line_MHz": 0.747}, "Cl2": {"Vzz_1e21_V_per_m2": 0.83, "asymmetry": 0.83, "isotope": "35Cl", "quadrupole_coupling_size_MHz": 1.65, "highest_NQR_line_MHz": 0.913}}}, "ground_state": {"method": "r²SCAN+rVV10", "program": "dft", "energy_above_hull_meV_per_atom": 0, "magnetic_order": "none"}, "notes_on_the_results": {"notes": ["By Löwdin's projections, Bi1's p orbital along the axis of Vzz holds 0.63 electrons, and the two across it 0.54 each on average; Bi2's p orbital along the axis of Vzz holds 0.74 electrons, and the two across it 0.52 each on average; Bi3's p orbital along the axis of Vzz holds 0.65 electrons, and the two across it 0.54 each on average. These counts move charge from anions to cations, so they compare only between sites with like neighbours, and to about 0.03 electron. In our tests such counts followed large changes of a gradient, but not always those of about 10%.", "Where the asymmetry is near 1, Vzz's sign and axis say little."]}, "run_times": {"this_property": ["r²SCAN+rVV10 single point with electric field gradients (10 atoms, 200 k-points, 800 eV cutoff): 92 s on 4 vCPUs (Intel Xeon).", "r²SCAN+rVV10 single point (10 atoms, 200 k-points): 40 s on 4 vCPUs (Intel Xeon).", "Together these used 8.8 vCPU-minutes."]}}